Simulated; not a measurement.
{"formula": "FeZrF6", "space_group": "Immm", "property": "magnetic ordering temperature, exchange couplings and magnons", "method": {"name": "r²SCAN+U (U = 2.5 eV on Fe) fit to collinear orders' energies, with a classical Monte Carlo", "program": "The DFT code and UppASD 6.0.2", "known_error": "On oxides and fluorides with a U it was mostly too low, and came within a quarter of the measured ordering temperature for 7 of 9 in our first test but only 1 of 11 in a second, where it gave 0.1 to 2 times the measured one, and it was far too high for a ferromagnetic iodide."}, "notes": ["These values belong to the calculated collinear order, which may well not be the real one, and another order would have others.", "The couplings are from the energies of collinear orders, with the relaxed crystal held. 14 runs were made, in cells of up to 32 atoms. The k-meshes have 16 to 32 points.", "The Curie–Weiss temperature is much rougher than an ordering temperature, and can have the wrong sign where couplings compete.", "A coupling's neighbours are the number of such pairs that an atom of its first site has, on average.", "With the same couplings, quantum spins S would have mean-field and Curie–Weiss temperatures (S + 1)/S times as large as these classical ones.", "With a U the couplings and magnons may still be too strong. Classical spins order too low, which can hide that in the temperature.", "The remaining notes are on the crystal's structure and ground state.", "In our tests on five chlorides and bromides, the gap in r²SCAN with a U was up to 1.5 eV too narrow. We have tested no fluoride, whose gap may be several eV too narrow.", "r²SCAN+U can choose the wrong magnetic order, or give one to a crystal that really has none.", "With a U, an order of the d orbitals can distort a crystal far more than it really does."], "caution": "Some of these results are doubtful; see the notes after them.", "values": {"neel_temperature_K": 1.8, "mean_field_temperature_K": 4.0, "curie_weiss_temperature_K": -5.0, "model_keeps_the_order": null, "magnon_bandwidth_meV": null, "mean_spins_with_what_they_induce_μB": {"Fe": 4.0}, "chief_couplings": [{"pair": "Fe–Fe", "distance_Å": 5.68, "neighbours": 2, "spins": "opposed", "J_meV": -0.05}, {"pair": "Fe–Fe", "distance_Å": 5.77, "neighbours": 8, "spins": "half opposed", "J_meV": -0.01}, {"pair": "Fe–Fe", "distance_Å": 5.83, "neighbours": 2, "spins": "parallel", "J_meV": -0.05}, {"pair": "Fe–Fe", "distance_Å": 8.14, "neighbours": 4, "spins": "opposed", "J_meV": -0.26}]}, "structure": {"cell": {"a": 5.681, "b": 5.828, "c": 8.191}, "sites": [["Fe", "2a", 0, 0, 0], ["Zr", "2c", 0.5, 0.5, 0], ["F", "4i", 0, 0, 0.255], ["F", "8n", 0.2492, 0.2553, 0]], "relaxed_in": "r²SCAN+U (U = 2.5 eV on Fe)", "starting_structure": "a calculated one from the Materials Project"}, "ground_state": {"method": "r²SCAN+U", "program": "dft", "energy_above_hull_meV_per_atom": 22, "magnetic_order": "antiferromagnetic"}, "notes_on_the_results": {"notes": ["They are fitted to E = −Σ J e·e over pairs of unit vectors, so a positive J favours parallel spins. There are 5 couplings, out to 8.1 Å, which take in those of longer bonds. The fit misses the energies by 0.00 meV per spin, where those energies span 1.2 meV per spin.", "All of one atom's couplings add up to: Fe +1.03 meV. In such a sum each counts as positive where it favours this order. In the model, parallel spins lie 1.2 meV per spin above this order, with the structure held.", "Cooled in UppASD, the model ends in a spiral or canted state, under 0.01 meV per spin below this order. That gain is 0.3% of the cooled state's energy. In that state the Fe–Fe pairs at 5.68 Å that are opposed in this order have a mean cosine of +1.00, and the Fe–Fe pairs at 5.83 Å that are parallel in this order have a mean cosine of −1.00. The gain is under twice what the fit misses its own energies by, so it doesn't show which state is really lower.", "In a classical Monte Carlo (UppASD) the cooled state orders at 1.8 K, against 4.0 K in mean field. That state isn't the collinear order that was calculated, but is nearly level with it and has no net moment either, so its temperatures are taken for the crystal's. In one direction its order has next to no stiffness, since its layers or chains are hardly coupled or since couplings cancel, and a lone layer or chain of such spins never quite orders. So the Monte Carlo's figure is only an estimate: the temperature at which the order spreads across the finite sample that was simulated, or across one of its layers. Whether and where the real crystal orders would depend on its anisotropy and on quantum fluctuations, which are left out.", "The remaining notes are on the crystal's structure and ground state.", "The crystal's relaxation began in space group Fm-3m with 8 atoms in the primitive cell, and didn't keep that symmetry."]}, "run_times": {"this_property": ["r²SCAN+U single point, 4 runs (spin-polarised): from 18 s (16 atoms, 32 k-points) to 46 s (32 atoms, 16 k-points) on 4 vCPUs (AMD EPYC), summing to 2.1 min.", "r²SCAN+U single point, 10 runs (32 atoms, 16 k-points, spin-polarised): 12 to 22 s each on 16 vCPUs (AMD EPYC), summing to 2.6 min.", "UppASD, classical Heisenberg Monte Carlo temperature scan with the model's ground state (2 spins and 16 couplings per cell, supercells of some thousands of spins): 41 s on 16 vCPUs (AMD EPYC).", "Together these used 61 vCPU-minutes."]}}